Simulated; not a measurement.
{"formula": "Mg6Au5As", "space_group": "Immm", "property": "electric field gradients and quadrupole couplings", "method": {"name": "r²SCAN", "program": "dft", "known_error": "In our tests on 74 crystals, 83 quadrupole couplings of various elements lay typically 10% from the measured ones, and within 25% four times in five, though small ones can be far off."}, "notes": ["Spin–orbit coupling is left out, which can move the gradients at and beside Au. In our tests it moved some heavy elements' by next to nothing, and Bi's in Bi₂Se₃ by over half."], "caution": "Some of these results are doubtful; see the notes after them.", "structure": {"cell": {"a": 4.634, "b": 6.563, "c": 14.024}, "sites": [["Mg", "4g", 0, 0.2497, 0], ["Mg", "8l", 0, 0.2484, 0.3331], ["Au", "2b", 0, 0.5, 0.5], ["Au", "4i", 0, 0, 0.1629], ["Au", "4j", 0.5, 0, 0.3254], ["As", "2c", 0.5, 0.5, 0]], "relaxed_in": "r²SCAN", "starting_structure": "a calculated one from the Alexandria database"}, "values": {"sites": null}, "ground_state": {"method": "r²SCAN", "program": "dft", "energy_above_hull_meV_per_atom": 80, "magnetic_order": "none"}, "notes_on_the_results": {"notes": ["The gradients are for atoms at rest. Vzz is the tensor's principal value of largest size, in 10²¹ V/m², and η its asymmetry. C_Q is the size of eQVzz/h, for ¹⁹⁷Au, which has spin 3/2 and Q = +547 mb (Stone, IAEA, INDC(NDS)-0833, 2021). A site's number counts its element's sites in the structure's order. None is given as a value, since a gradient at Au didn't settle.", "At Au1, Vzz = +14.7 along b and η = 0.31, so ¹⁹⁷Au has C_Q = 195 MHz and its NQR line at 99.0 MHz. A coarser mesh of k-points changes it by 6%.", "The gradient at Au2 didn't settle, since its Vzz of about +0.83 changes by 0.42 on a coarser mesh of k-points.", "At Au3, Vzz = −7.24 along b and η = 0.53, so ¹⁹⁷Au has C_Q = 95.7 MHz and its NQR line at 50.0 MHz.", "By Löwdin's projections, Au1's d orbitals hold 9.83 electrons, and dxy + dx²−y² − (dxz + dyz)/2 − dz² is −0.01, with z along the axis of Vzz; Au3's d orbitals hold 9.83 electrons, and dxy + dx²−y² − (dxz + dyz)/2 − dz² is 0.00, with z along the axis of Vzz. These counts move charge from anions to cations, so they compare only between sites with like neighbours, and to about 0.03 electron. A positive imbalance makes Vzz more positive, but uneven p orbitals, which aren't counted, often outweigh it.", "Vzz at other sites: Mg1 +0.40 (with η = 0.93, so of unsure sign), Mg2 +0.37, As +2.07 (with η = 0.89, so of unsure sign).", "At another element's site that isn't called unsure, a coarser mesh of k-points may change the gradient by up to a quarter, or by 0.04 × 10²¹ V/m² where it is small."]}, "run_times": {"this_property": ["r²SCAN single point with electric field gradients, 2 runs (12 atoms, 800 eV cutoff): 22 s (432 k-points) and 52 s (960 k-points) on 16 vCPUs (Intel Xeon).", "r²SCAN single point (12 atoms, 432 k-points): 17 s on 16 vCPUs (Intel Xeon).", "Together these used 24 vCPU-minutes."]}}